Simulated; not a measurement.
{"series": "the passivants of one S vacancy (at S14, a vacancy of S) in a stack of amorphous HfO₂ on monolayer MoS₂, by the passivant", "what_changes": "the passivant", "about": "These values are gathered from the members' own records, and the series may have further members that aren't given here. A pair of members is compared in the methods that have both. The methods disagree on it if two put it in opposite orders, each by more than any stated margin, and it's otherwise too close to tell if one is within that margin. Signs are counted likewise. A percentage is null where the mean size is within the margin. Agreement between methods doesn't show that they're right.", "quantities": [{"quantity": "the binding energy against the free atoms or radicals, in eV, with the Fermi level at mid-gap in monolayer MoS₂", "methods_and_checks": ["Plane-wave PAW DFT, with waves that fade out about a cutoff of 510 eV and end at 561, the one k-point (¼, ¼, ¼) and 0.01 eV of Gaussian smearing. The meta-GGA r²SCAN and the screened hybrid HSE06 each relaxed all the atoms, at a fixed lattice. In this stack r²SCAN has rVV10 and HSE06 has D3(BJ), and the others have no dispersion. In the model that corrects for periodic images, the sheet has its bulk crystal's permittivities over one layer's spacing, and a further 0.6 Å of vacuum, with smoothed edges, parts it from the insulator on each side. That width was fitted to the far atoms' potentials in 58 charged states of such stacks with glasses, and in five with h-BN. The learned potential PET-MAD proposed the forms. Each defect is in its lowest held charge, and a group such as OH is whole unless a note says otherwise. A layer's band edges are calculated apart, in the same functional on a k-mesh, and lined up by the potential at its inner atoms. They are the bulk material's, and lack a thin layer's confinement, though a monolayer's are those of the lone sheet. A crystal's have r²SCAN's shift from spin–orbit coupling, which nothing else has, and a glass's lie in the tails of its bands. Against 10 measured activation energies of H₂'s reaction with dangling bonds and of the H's loss, with zero-point terms, HSE06 was 0.35 eV off on average (16% of their size). That missed our marks, but beat predicting no change between like cases. The others' mean misses were: HISS 0.36 eV (17%), r²SCAN 0.39 eV (18%). At the Si and Ge of a channel, its barriers counted from H₂ in the gas were on average 0.33 eV too low (21%), and its energies to free an H atom 0.48 eV too high (18%). Some of the measured barriers count from H₂ dissolved in the oxide, which could move that first error by 0.1 eV (6%) either way. Those are all in Si, SiGe, SiC or SiO₂, and no other material's, passivant's or step's energy was checked. r²SCAN's anharmonic X–H stretches were on average 2.6% from 12 measured ones, some of them on free surfaces. That failed our check, as it did no better between like cases than predicting no change. Against 10 measured levels of dangling bonds at Si and SiC under SiO₂, HSE06 was 0.58 eV off on average (28% of the gap). That failed our check, as it did no better between like cases than predicting no change. On Si its +1/0 levels were on average 0.31 eV too low (28%), and its 0/−1 levels 0.13 eV too high (12%). On SiC those of a C adatom over a second-layer C, which may not be the measured centre, were 2.01 eV too high (62%). Against 46 measured levels of main-group defects in bulk crystals, placed in the middle of such stacks' channels, HSE06 gave a value for 43, and was 0.13 eV off on average (7% of the gap). That missed our marks, but beat predicting no change between like cases. Against 24 measured levels of transition metals placed likewise, HSE06 was 0.18 eV off on average (13% of the gap). That passed our check. Against 9 measured levels in insulators, which are less surely assigned, HSE06 gave a value for 7, and was 0.54 eV off on average (8% of the insulator's calculated gap), mostly too low. That missed our marks, but beat predicting no change between like cases. Against 36 measured valence offsets at insulators, HSE06 was 0.73 eV off on average (36% of their size), mostly too low. That missed our marks, but beat predicting no change between like cases. HSE06's isotropic hyperfine couplings were a median of 22% from 9 measured ones. That missed our marks, but beat predicting no change between like cases."], "members": [{"member": "F", "note": "At mid-gap HSE06 has the charge 0 when bare, and +1 with the passivant. Bare: In r²SCAN charge −3 lies 0.22 eV lower, by its relaxation alone, once the defect has moved to a site nearby, which isn't counted here. With the passivant: In HSE06 these atoms have left their sites in the clean stack, by up to 2.0 Å: in charge −1, −2 and −3, F199. The energies and levels of such a charge include that rearrangement.", "HSE06": 4.56, "HISS": 4.57, "r²SCAN": 4.83}, {"member": "H", "note": "At mid-gap HSE06 has the charge 0 when bare, and +1 with the passivant. In HSE06's charge +1 the passivant has left the vacancy's neighbours, and bonds only to O181. That charge's energies and levels are those of the open vacancy with the passivant beside it. In HSE06's charge 0 the passivant has left the vacancy's neighbours, and bonds only to O140. That charge's energies and levels are those of the open vacancy with the passivant beside it. Bare: In r²SCAN charge −3 lies 0.22 eV lower, by its relaxation alone, once the defect has moved to a site nearby, which isn't counted here. With the passivant: In charge +1 the atoms ended in different forms in HSE06 and r²SCAN, so part of their difference is one of structure.", "HSE06": 3.46, "HISS": 3.53, "r²SCAN": 3.25}], "agreement": {"margin": 0.05, "all methods": {"on_each_member's_sign": {"agree": 2, "disagree": 0}, "on_each_pair's_order": {"agree": 1, "disagree": 0}}, "HISS against HSE06": {"on_each_member's_sign": {"agree": 2, "disagree": 0}, "on_each_pair's_order": {"agree": 1, "disagree": 0}, "mean_difference": 0.04, "mean_absolute_difference_as_percent_of_the_mean_size": 1.0, "mean_absolute_difference_in_changes_between_members_as_percent_of_their_mean_size": 5.5}, "r²SCAN against HSE06": {"on_each_member's_sign": {"agree": 2, "disagree": 0}, "on_each_pair's_order": {"agree": 1, "disagree": 0}, "mean_difference": 0.03, "mean_absolute_difference_as_percent_of_the_mean_size": 6.0, "mean_absolute_difference_in_changes_between_members_as_percent_of_their_mean_size": 43.6}}}, {"quantity": "the energy that passivation takes up, in eV, with atoms exchanged with their elements and the Fermi level at mid-gap in monolayer MoS₂", "methods_and_checks": ["Plane-wave PAW DFT, with waves that fade out about a cutoff of 510 eV and end at 561, the one k-point (¼, ¼, ¼) and 0.01 eV of Gaussian smearing. The meta-GGA r²SCAN and the screened hybrid HSE06 each relaxed all the atoms, at a fixed lattice. In this stack r²SCAN has rVV10 and HSE06 has D3(BJ), and the others have no dispersion. In the model that corrects for periodic images, the sheet has its bulk crystal's permittivities over one layer's spacing, and a further 0.6 Å of vacuum, with smoothed edges, parts it from the insulator on each side. That width was fitted to the far atoms' potentials in 58 charged states of such stacks with glasses, and in five with h-BN. The learned potential PET-MAD proposed the forms. Each defect is in its lowest held charge, and a group such as OH is whole unless a note says otherwise. A layer's band edges are calculated apart, in the same functional on a k-mesh, and lined up by the potential at its inner atoms. They are the bulk material's, and lack a thin layer's confinement, though a monolayer's are those of the lone sheet. A crystal's have r²SCAN's shift from spin–orbit coupling, which nothing else has, and a glass's lie in the tails of its bands. Against 10 measured activation energies of H₂'s reaction with dangling bonds and of the H's loss, with zero-point terms, HSE06 was 0.35 eV off on average (16% of their size). That missed our marks, but beat predicting no change between like cases. The others' mean misses were: HISS 0.36 eV (17%), r²SCAN 0.39 eV (18%). At the Si and Ge of a channel, its barriers counted from H₂ in the gas were on average 0.33 eV too low (21%), and its energies to free an H atom 0.48 eV too high (18%). Some of the measured barriers count from H₂ dissolved in the oxide, which could move that first error by 0.1 eV (6%) either way. Those are all in Si, SiGe, SiC or SiO₂, and no other material's, passivant's or step's energy was checked. r²SCAN's anharmonic X–H stretches were on average 2.6% from 12 measured ones, some of them on free surfaces. That failed our check, as it did no better between like cases than predicting no change. Against 10 measured levels of dangling bonds at Si and SiC under SiO₂, HSE06 was 0.58 eV off on average (28% of the gap). That failed our check, as it did no better between like cases than predicting no change. On Si its +1/0 levels were on average 0.31 eV too low (28%), and its 0/−1 levels 0.13 eV too high (12%). On SiC those of a C adatom over a second-layer C, which may not be the measured centre, were 2.01 eV too high (62%). Against 46 measured levels of main-group defects in bulk crystals, placed in the middle of such stacks' channels, HSE06 gave a value for 43, and was 0.13 eV off on average (7% of the gap). That missed our marks, but beat predicting no change between like cases. Against 24 measured levels of transition metals placed likewise, HSE06 was 0.18 eV off on average (13% of the gap). That passed our check. Against 9 measured levels in insulators, which are less surely assigned, HSE06 gave a value for 7, and was 0.54 eV off on average (8% of the insulator's calculated gap), mostly too low. That missed our marks, but beat predicting no change between like cases. Against 36 measured valence offsets at insulators, HSE06 was 0.73 eV off on average (36% of their size), mostly too low. That missed our marks, but beat predicting no change between like cases. HSE06's isotropic hyperfine couplings were a median of 22% from 9 measured ones. That missed our marks, but beat predicting no change between like cases."], "members": [{"member": "F", "note": "At mid-gap HSE06 has the charge 0 when bare, and +1 with the passivant. Bare: In r²SCAN charge −3 lies 0.22 eV lower, by its relaxation alone, once the defect has moved to a site nearby, which isn't counted here. With the passivant: In HSE06 these atoms have left their sites in the clean stack, by up to 2.0 Å: in charge −1, −2 and −3, F199. The energies and levels of such a charge include that rearrangement.", "HSE06": -3.79, "HISS": -3.92, "r²SCAN": -3.97}, {"member": "H", "note": "At mid-gap HSE06 has the charge 0 when bare, and +1 with the passivant. In HSE06's charge +1 the passivant has left the vacancy's neighbours, and bonds only to O181. That charge's energies and levels are those of the open vacancy with the passivant beside it. In HSE06's charge 0 the passivant has left the vacancy's neighbours, and bonds only to O140. That charge's energies and levels are those of the open vacancy with the passivant beside it. Bare: In r²SCAN charge −3 lies 0.22 eV lower, by its relaxation alone, once the defect has moved to a site nearby, which isn't counted here. With the passivant: In charge +1 the atoms ended in different forms in HSE06 and r²SCAN, so part of their difference is one of structure.", "HSE06": -1.19, "HISS": -1.27, "r²SCAN": -0.92}], "agreement": {"margin": 0.05, "all methods": {"on_each_member's_sign": {"agree": 2, "disagree": 0}, "on_each_pair's_order": {"agree": 1, "disagree": 0}}, "HISS against HSE06": {"on_each_member's_sign": {"agree": 2, "disagree": 0}, "on_each_pair's_order": {"agree": 1, "disagree": 0}, "mean_difference": -0.105, "mean_absolute_difference_as_percent_of_the_mean_size": 4.2, "mean_absolute_difference_in_changes_between_members_as_percent_of_their_mean_size": 1.9}, "r²SCAN against HSE06": {"on_each_member's_sign": {"agree": 2, "disagree": 0}, "on_each_pair's_order": {"agree": 1, "disagree": 0}, "mean_difference": 0.045, "mean_absolute_difference_as_percent_of_the_mean_size": 9.0, "mean_absolute_difference_in_changes_between_members_as_percent_of_their_mean_size": 17.3}}}, {"quantity": "the level +1/0 with the passivant, in eV over the valence edge of monolayer MoS₂", "methods_and_checks": ["Plane-wave PAW DFT, with waves that fade out about a cutoff of 510 eV and end at 561, the one k-point (¼, ¼, ¼) and 0.01 eV of Gaussian smearing. The meta-GGA r²SCAN and the screened hybrid HSE06 each relaxed all the atoms, at a fixed lattice. In this stack r²SCAN has rVV10 and HSE06 has D3(BJ), and the others have no dispersion. In the model that corrects for periodic images, the sheet has its bulk crystal's permittivities over one layer's spacing, and a further 0.6 Å of vacuum, with smoothed edges, parts it from the insulator on each side. That width was fitted to the far atoms' potentials in 58 charged states of such stacks with glasses, and in five with h-BN. The learned potential PET-MAD proposed the forms. Each defect is in its lowest held charge, and a group such as OH is whole unless a note says otherwise. A layer's band edges are calculated apart, in the same functional on a k-mesh, and lined up by the potential at its inner atoms. They are the bulk material's, and lack a thin layer's confinement, though a monolayer's are those of the lone sheet. A crystal's have r²SCAN's shift from spin–orbit coupling, which nothing else has, and a glass's lie in the tails of its bands. Against 10 measured activation energies of H₂'s reaction with dangling bonds and of the H's loss, with zero-point terms, HSE06 was 0.35 eV off on average (16% of their size). That missed our marks, but beat predicting no change between like cases. The others' mean misses were: HISS 0.36 eV (17%), r²SCAN 0.39 eV (18%). At the Si and Ge of a channel, its barriers counted from H₂ in the gas were on average 0.33 eV too low (21%), and its energies to free an H atom 0.48 eV too high (18%). Some of the measured barriers count from H₂ dissolved in the oxide, which could move that first error by 0.1 eV (6%) either way. Those are all in Si, SiGe, SiC or SiO₂, and no other material's, passivant's or step's energy was checked. r²SCAN's anharmonic X–H stretches were on average 2.6% from 12 measured ones, some of them on free surfaces. That failed our check, as it did no better between like cases than predicting no change. Against 10 measured levels of dangling bonds at Si and SiC under SiO₂, HSE06 was 0.58 eV off on average (28% of the gap). That failed our check, as it did no better between like cases than predicting no change. On Si its +1/0 levels were on average 0.31 eV too low (28%), and its 0/−1 levels 0.13 eV too high (12%). On SiC those of a C adatom over a second-layer C, which may not be the measured centre, were 2.01 eV too high (62%). Against 46 measured levels of main-group defects in bulk crystals, placed in the middle of such stacks' channels, HSE06 gave a value for 43, and was 0.13 eV off on average (7% of the gap). That missed our marks, but beat predicting no change between like cases. Against 24 measured levels of transition metals placed likewise, HSE06 was 0.18 eV off on average (13% of the gap). That passed our check. Against 9 measured levels in insulators, which are less surely assigned, HSE06 gave a value for 7, and was 0.54 eV off on average (8% of the insulator's calculated gap), mostly too low. That missed our marks, but beat predicting no change between like cases. Against 36 measured valence offsets at insulators, HSE06 was 0.73 eV off on average (36% of their size), mostly too low. That missed our marks, but beat predicting no change between like cases. HSE06's isotropic hyperfine couplings were a median of 22% from 9 measured ones. That missed our marks, but beat predicting no change between like cases."], "members": [{"member": "F", "note": "Bare: In r²SCAN charge −3 lies 0.22 eV lower, by its relaxation alone, once the defect has moved to a site nearby, which isn't counted here. With the passivant: In HSE06 these atoms have left their sites in the clean stack, by up to 2.0 Å: in charge −1, −2 and −3, F199. The energies and levels of such a charge include that rearrangement.", "HSE06": 1.32, "HISS": 1.2, "TASK": 1.31, "r²SCAN": 1.19}, {"member": "H", "note": "In HSE06's charge +1 the passivant has left the vacancy's neighbours, and bonds only to O181. That charge's energies and levels are those of the open vacancy with the passivant beside it. In HSE06's charge 0 the passivant has left the vacancy's neighbours, and bonds only to O140. That charge's energies and levels are those of the open vacancy with the passivant beside it. Bare: In r²SCAN charge −3 lies 0.22 eV lower, by its relaxation alone, once the defect has moved to a site nearby, which isn't counted here. With the passivant: In charge +1 the atoms ended in different forms in HSE06 and r²SCAN, so part of their difference is one of structure.", "HSE06": 1.35, "HISS": 1.13, "TASK": 1.2, "r²SCAN": 1.22}], "agreement": {"margin": 0.05, "HISS against HSE06": {"on_each_member's_sign": {"agree": 2, "disagree": 0}, "on_each_pair's_order": {"agree": 0, "disagree": 0, "too_close_to_tell": 1}, "mean_difference": -0.17, "mean_absolute_difference_as_percent_of_the_mean_size": 12.7, "mean_absolute_difference_in_changes_between_members_as_percent_of_their_mean_size": null}, "TASK against HSE06": {"on_each_member's_sign": {"agree": 2, "disagree": 0}, "on_each_pair's_order": {"agree": 0, "disagree": 0, "too_close_to_tell": 1}, "mean_difference": -0.08, "mean_absolute_difference_as_percent_of_the_mean_size": 6.0, "mean_absolute_difference_in_changes_between_members_as_percent_of_their_mean_size": null}, "r²SCAN against HSE06": {"on_each_member's_sign": {"agree": 2, "disagree": 0}, "on_each_pair's_order": {"agree": 0, "disagree": 0, "too_close_to_tell": 1}, "mean_difference": -0.13, "mean_absolute_difference_as_percent_of_the_mean_size": 9.7, "mean_absolute_difference_in_changes_between_members_as_percent_of_their_mean_size": null}}}, {"quantity": "the level 0/−1 with the passivant, in eV over the valence edge of monolayer MoS₂", "methods_and_checks": ["Plane-wave PAW DFT, with waves that fade out about a cutoff of 510 eV and end at 561, the one k-point (¼, ¼, ¼) and 0.01 eV of Gaussian smearing. The meta-GGA r²SCAN and the screened hybrid HSE06 each relaxed all the atoms, at a fixed lattice. In this stack r²SCAN has rVV10 and HSE06 has D3(BJ), and the others have no dispersion. In the model that corrects for periodic images, the sheet has its bulk crystal's permittivities over one layer's spacing, and a further 0.6 Å of vacuum, with smoothed edges, parts it from the insulator on each side. That width was fitted to the far atoms' potentials in 58 charged states of such stacks with glasses, and in five with h-BN. The learned potential PET-MAD proposed the forms. Each defect is in its lowest held charge, and a group such as OH is whole unless a note says otherwise. A layer's band edges are calculated apart, in the same functional on a k-mesh, and lined up by the potential at its inner atoms. They are the bulk material's, and lack a thin layer's confinement, though a monolayer's are those of the lone sheet. A crystal's have r²SCAN's shift from spin–orbit coupling, which nothing else has, and a glass's lie in the tails of its bands. Against 10 measured activation energies of H₂'s reaction with dangling bonds and of the H's loss, with zero-point terms, HSE06 was 0.35 eV off on average (16% of their size). That missed our marks, but beat predicting no change between like cases. The others' mean misses were: HISS 0.36 eV (17%), r²SCAN 0.39 eV (18%). At the Si and Ge of a channel, its barriers counted from H₂ in the gas were on average 0.33 eV too low (21%), and its energies to free an H atom 0.48 eV too high (18%). Some of the measured barriers count from H₂ dissolved in the oxide, which could move that first error by 0.1 eV (6%) either way. Those are all in Si, SiGe, SiC or SiO₂, and no other material's, passivant's or step's energy was checked. r²SCAN's anharmonic X–H stretches were on average 2.6% from 12 measured ones, some of them on free surfaces. That failed our check, as it did no better between like cases than predicting no change. Against 10 measured levels of dangling bonds at Si and SiC under SiO₂, HSE06 was 0.58 eV off on average (28% of the gap). That failed our check, as it did no better between like cases than predicting no change. On Si its +1/0 levels were on average 0.31 eV too low (28%), and its 0/−1 levels 0.13 eV too high (12%). On SiC those of a C adatom over a second-layer C, which may not be the measured centre, were 2.01 eV too high (62%). Against 46 measured levels of main-group defects in bulk crystals, placed in the middle of such stacks' channels, HSE06 gave a value for 43, and was 0.13 eV off on average (7% of the gap). That missed our marks, but beat predicting no change between like cases. Against 24 measured levels of transition metals placed likewise, HSE06 was 0.18 eV off on average (13% of the gap). That passed our check. Against 9 measured levels in insulators, which are less surely assigned, HSE06 gave a value for 7, and was 0.54 eV off on average (8% of the insulator's calculated gap), mostly too low. That missed our marks, but beat predicting no change between like cases. Against 36 measured valence offsets at insulators, HSE06 was 0.73 eV off on average (36% of their size), mostly too low. That missed our marks, but beat predicting no change between like cases. HSE06's isotropic hyperfine couplings were a median of 22% from 9 measured ones. That missed our marks, but beat predicting no change between like cases."], "members": [{"member": "F", "note": "In HSE06 these two charges are never the lowest together. Bare: In r²SCAN charge −3 lies 0.22 eV lower, by its relaxation alone, once the defect has moved to a site nearby, which isn't counted here. With the passivant: In HSE06 these atoms have left their sites in the clean stack, by up to 2.0 Å: in charge −1, −2 and −3, F199. The energies and levels of such a charge include that rearrangement.", "HSE06": 1.98, "HISS": 2.34, "TASK": 1.83, "r²SCAN": 1.57}, {"member": "H", "note": "In HSE06's charge +1 the passivant has left the vacancy's neighbours, and bonds only to O181. That charge's energies and levels are those of the open vacancy with the passivant beside it. In HSE06's charge 0 the passivant has left the vacancy's neighbours, and bonds only to O140. That charge's energies and levels are those of the open vacancy with the passivant beside it. Bare: In r²SCAN charge −3 lies 0.22 eV lower, by its relaxation alone, once the defect has moved to a site nearby, which isn't counted here. With the passivant: In charge +1 the atoms ended in different forms in HSE06 and r²SCAN, so part of their difference is one of structure.", "HSE06": 1.73, "HISS": 1.86, "TASK": 1.72, "r²SCAN": 1.41}], "agreement": {"margin": 0.05, "HISS against HSE06": {"on_each_member's_sign": {"agree": 2, "disagree": 0}, "on_each_pair's_order": {"agree": 1, "disagree": 0}, "mean_difference": 0.245, "mean_absolute_difference_as_percent_of_the_mean_size": 13.2, "mean_absolute_difference_in_changes_between_members_as_percent_of_their_mean_size": 92.0}, "TASK against HSE06": {"on_each_member's_sign": {"agree": 2, "disagree": 0}, "on_each_pair's_order": {"agree": 1, "disagree": 0}, "mean_difference": -0.08, "mean_absolute_difference_as_percent_of_the_mean_size": 4.3, "mean_absolute_difference_in_changes_between_members_as_percent_of_their_mean_size": 56.0}, "r²SCAN against HSE06": {"on_each_member's_sign": {"agree": 2, "disagree": 0}, "on_each_pair's_order": {"agree": 1, "disagree": 0}, "mean_difference": -0.365, "mean_absolute_difference_as_percent_of_the_mean_size": 19.7, "mean_absolute_difference_in_changes_between_members_as_percent_of_their_mean_size": 36.0}}}, {"quantity": "the level −1/−2 with the passivant, in eV over the valence edge of monolayer MoS₂", "methods_and_checks": ["Plane-wave PAW DFT, with waves that fade out about a cutoff of 510 eV and end at 561, the one k-point (¼, ¼, ¼) and 0.01 eV of Gaussian smearing. The meta-GGA r²SCAN and the screened hybrid HSE06 each relaxed all the atoms, at a fixed lattice. In this stack r²SCAN has rVV10 and HSE06 has D3(BJ), and the others have no dispersion. In the model that corrects for periodic images, the sheet has its bulk crystal's permittivities over one layer's spacing, and a further 0.6 Å of vacuum, with smoothed edges, parts it from the insulator on each side. That width was fitted to the far atoms' potentials in 58 charged states of such stacks with glasses, and in five with h-BN. The learned potential PET-MAD proposed the forms. Each defect is in its lowest held charge, and a group such as OH is whole unless a note says otherwise. A layer's band edges are calculated apart, in the same functional on a k-mesh, and lined up by the potential at its inner atoms. They are the bulk material's, and lack a thin layer's confinement, though a monolayer's are those of the lone sheet. A crystal's have r²SCAN's shift from spin–orbit coupling, which nothing else has, and a glass's lie in the tails of its bands. Against 10 measured activation energies of H₂'s reaction with dangling bonds and of the H's loss, with zero-point terms, HSE06 was 0.35 eV off on average (16% of their size). That missed our marks, but beat predicting no change between like cases. The others' mean misses were: HISS 0.36 eV (17%), r²SCAN 0.39 eV (18%). At the Si and Ge of a channel, its barriers counted from H₂ in the gas were on average 0.33 eV too low (21%), and its energies to free an H atom 0.48 eV too high (18%). Some of the measured barriers count from H₂ dissolved in the oxide, which could move that first error by 0.1 eV (6%) either way. Those are all in Si, SiGe, SiC or SiO₂, and no other material's, passivant's or step's energy was checked. r²SCAN's anharmonic X–H stretches were on average 2.6% from 12 measured ones, some of them on free surfaces. That failed our check, as it did no better between like cases than predicting no change. Against 10 measured levels of dangling bonds at Si and SiC under SiO₂, HSE06 was 0.58 eV off on average (28% of the gap). That failed our check, as it did no better between like cases than predicting no change. On Si its +1/0 levels were on average 0.31 eV too low (28%), and its 0/−1 levels 0.13 eV too high (12%). On SiC those of a C adatom over a second-layer C, which may not be the measured centre, were 2.01 eV too high (62%). Against 46 measured levels of main-group defects in bulk crystals, placed in the middle of such stacks' channels, HSE06 gave a value for 43, and was 0.13 eV off on average (7% of the gap). That missed our marks, but beat predicting no change between like cases. Against 24 measured levels of transition metals placed likewise, HSE06 was 0.18 eV off on average (13% of the gap). That passed our check. Against 9 measured levels in insulators, which are less surely assigned, HSE06 gave a value for 7, and was 0.54 eV off on average (8% of the insulator's calculated gap), mostly too low. That missed our marks, but beat predicting no change between like cases. Against 36 measured valence offsets at insulators, HSE06 was 0.73 eV off on average (36% of their size), mostly too low. That missed our marks, but beat predicting no change between like cases. HSE06's isotropic hyperfine couplings were a median of 22% from 9 measured ones. That missed our marks, but beat predicting no change between like cases."], "members": [{"member": "F", "note": "In HSE06 these two charges are never the lowest together. Bare: In r²SCAN charge −3 lies 0.22 eV lower, by its relaxation alone, once the defect has moved to a site nearby, which isn't counted here. With the passivant: In HSE06 these atoms have left their sites in the clean stack, by up to 2.0 Å: in charge −1, −2 and −3, F199. The energies and levels of such a charge include that rearrangement.", "HSE06": 1.49, "HISS": 1.22, "TASK": 1.51, "r²SCAN": 1.36}, {"member": "H", "note": "In HSE06's charge +1 the passivant has left the vacancy's neighbours, and bonds only to O181. That charge's energies and levels are those of the open vacancy with the passivant beside it. In HSE06's charge 0 the passivant has left the vacancy's neighbours, and bonds only to O140. That charge's energies and levels are those of the open vacancy with the passivant beside it. Bare: In r²SCAN charge −3 lies 0.22 eV lower, by its relaxation alone, once the defect has moved to a site nearby, which isn't counted here. With the passivant: In charge +1 the atoms ended in different forms in HSE06 and r²SCAN, so part of their difference is one of structure.", "HSE06": 2.39, "HISS": 2.51, "TASK": 2.27, "r²SCAN": 2.06}], "agreement": {"margin": 0.05, "HISS against HSE06": {"on_each_member's_sign": {"agree": 2, "disagree": 0}, "on_each_pair's_order": {"agree": 1, "disagree": 0}, "mean_difference": -0.075, "mean_absolute_difference_as_percent_of_the_mean_size": 10.1, "mean_absolute_difference_in_changes_between_members_as_percent_of_their_mean_size": 43.3}, "TASK against HSE06": {"on_each_member's_sign": {"agree": 2, "disagree": 0}, "on_each_pair's_order": {"agree": 1, "disagree": 0}, "mean_difference": -0.05, "mean_absolute_difference_as_percent_of_the_mean_size": 3.6, "mean_absolute_difference_in_changes_between_members_as_percent_of_their_mean_size": 15.6}, "r²SCAN against HSE06": {"on_each_member's_sign": {"agree": 2, "disagree": 0}, "on_each_pair's_order": {"agree": 1, "disagree": 0}, "mean_difference": -0.23, "mean_absolute_difference_as_percent_of_the_mean_size": 11.9, "mean_absolute_difference_in_changes_between_members_as_percent_of_their_mean_size": 22.2}}}]}